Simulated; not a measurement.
{"formula": "CaMgAgGa", "space_group": "F-43m", "property": "orbital make-up of the electronic states", "method": {"name": "r²SCAN, with Löwdin's projections of the states", "program": "our DFT code", "known_error": "In our tests on 61 crystals, our DFT code and VASP agreed within 0.05 eV on a centre and 1 point on a share nine times in ten, but another choice of orbitals often changes a share by 10 to 60% of itself, and typically moves a centre by 0.1 eV, or by 0.3 for an early metal's d and 0.7 for a metal's p."}, "notes": ["Our DFT code projects the states on free atoms' orbitals, made orthogonal by Löwdin's method, and our own script averages over energy, so counts and shares are approximate.", "A shell's centre is the mean energy of the middle 80% of its filled states, over all its element's atoms, and its marks are the means around their 10% and 90% points. Its count includes its share of the bonds, so a formally empty shell has one too.", "Energies are from the Fermi level, and states are counted down to −12 eV, or −17 for Ga 4s and Ga 4p. A shell may have gaps between its marks, so its centre is a mean and needn't be a level. Weight in a distant band can pull a mark far out, and the centre too.", "Densities of states are of both spins, and are converged to about 5%, except beside narrow peaks and in dips. Those at the Fermi level are averaged over about 0.1 eV, so beside a steep edge they take in its tail.", "The rest of the states lies in shells that aren't named, such as most elements' outer s, or in no orbital, as between the atoms. Most metals' empty p shells aren't projected on, so their neighbours' counts and shares take in part of that weight.", "The empty d shell of Ca is projected on for the shares, and not for the counts.", "The d shell of Ca is wide enough to take in part of the neighbours' states, so its weight at the Fermi level can be too high."], "structure": {"cell": {"a": 6.97}, "sites": [["Ca", "4a", 0, 0, 0], ["Mg", "4b", 0.5, 0.5, 0.5], ["Ag", "4c", 0.25, 0.25, 0.25], ["Ga", "4d", 0.75, 0.75, 0.75]], "relaxed_in": "r²SCAN", "starting_structure": "a calculated one from the Alexandria database"}, "values": {"filled_shells": {"Ag 4d": {"electrons_per_atom": 9.9, "centre_eV": -4.95, "lower_mark_eV": -5.2, "upper_mark_eV": -4.5}, "Ga 4s": {"electrons_per_atom": 1.6, "centre_eV": -5.89, "lower_mark_eV": -7.2, "upper_mark_eV": -2.5}, "Ga 4p": {"electrons_per_atom": 3.3, "centre_eV": -1.71, "lower_mark_eV": -4.3, "upper_mark_eV": -0.3}}, "states_at_the_fermi_level_per_eV_per_atom": 0.47, "mean_states_per_eV_per_atom_in_ranges_from_the_fermi_level": {"−1.5 to 0 eV": 0.47, "−0.3 to 0 eV": 0.49, "0 to 0.3 eV": 0.38, "0 to 1.5 eV": 0.31}, "shares_at_the_fermi_level_percent": {"Ga 4p": 46, "Ca 3d": 31, "Ag 4d": 4, "Ga 4s": 1, "the rest": 18}, "states_at_the_fermi_level_per_eV_per_atom_of_its_element": {"Ca 3d": 0.59, "Ag 4d": 0.072, "Ga 4s": 0.022, "Ga 4p": 0.86}}, "ground_state": {"method": "r²SCAN", "program": "our DFT code", "energy_above_hull_meV_per_atom": 86, "magnetic_order": "none"}, "notes_on_the_results": {"notes": ["Within 1.5 eV of the Fermi level the density of states, per eV and atom and averaged over about 0.1 eV, is highest (0.52) at −0.40 eV. It stays above half of that from −1.98 to +0.33 eV, which reaches beyond those 1.5 eV. Within 1.5 eV of the Fermi level it is lowest (0.20) at +0.55 eV."]}, "run_times": {"this_property": ["Our DFT code, r²SCAN single point with density of states, 2 runs (4 atoms, 9×9×9 k-mesh, 16×16×16 k-mesh for the density of states): 17 to 18 s each on 4 vCPUs (AMD EPYC).", "Of these, the runs added for the analysis of the shells (methods run: r²SCAN) used 72 vCPU-seconds.", "Of these, the runs added for the analysis of the Fermi level (methods run: r²SCAN) used 68 vCPU-seconds.", "A calculation may also rest on runs that weren't added for it."]}}